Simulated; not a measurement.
{"formula": "Pt2AuZn7", "space_group": "P3m1", "property": "relaxed structure and formation energy", "method": {"name": "r²SCAN", "program": "dft", "known_error": "On alloys and other crystals with few anions or none in our tests, it missed measured formation enthalpies by 0.05 eV per atom and volumes by 1.5% on average. Its competing phases and elements may have used any of our builds. Put on one zero, their energies agreed within 0.13 meV per atom in nine of ten, but about one magnetic run in fifty ended in another state."}, "notes": ["A learned potential took the relaxation's first steps, and DFT finished it. No distortion of lower symmetry was looked for, except any that an order of spins or orbitals brings, so the crystal may be unstable against one.", "The values with spin–orbit coupling rest on a further run, with no atom moved. All the others leave it out.", "The hull is built from a list of measured and predicted phases of these elements, in the same method. Most of those were relaxed by a learned potential and then loosely by DFT, which in a few left the potential's cell as it was.", "In our tests the cohesive energies of 22 transition metals missed by 0.4 eV per atom on average, and a compound carries its elements' errors in proportion.", "The states at the Fermi level are averaged over about 0.1 eV.", "A label such as Pt1 counts that element's sites, in the structure's order.", "The formation energy is relative to fcc Pt, fcc Au and hcp Zn.", "Our list of phases has no other structure of this formula, so none was compared."], "values": {"formation_energy_eV_per_atom": -0.31, "energy_above_hull_meV_per_atom": 89, "cohesive_energy_eV_per_atom": 2.82, "band_gap_eV": 0.0, "states_at_fermi_level_per_eV_per_atom": 0.28, "unenhanced_sommerfeld_coefficient_mJ_per_K2_per_mol_of_atoms": 0.66, "density_g_per_cm3": 10.66, "volume_Å3_per_atom": 16.27, "magnetic_order": "none", "formation_energy_with_spin_orbit_eV_per_atom": -0.3, "band_gap_with_spin_orbit_eV": 0.0, "states_at_fermi_level_with_spin_orbit_per_eV_per_atom": 0.28, "dimensions_of_bonding": 3, "is_polar": true, "nearest_neighbours_Å": {"Pt–Zn": 2.48, "Au–Zn": 2.57, "Zn–Zn": 2.58}, "neighbours": {"Pt1": "8 Zn at 2.48 to 2.62 Å [cube]", "Pt2": "11 Zn at 2.49 to 2.90 Å", "Au": "11 Zn at 2.57 to 3.04 Å", "Zn1": "4 Pt (1 at 2.48 and 3 at 2.69 Å) and 7 Zn (1 at 2.58, 3 at 2.84 and 3 at 2.94 Å)", "Zn2": "8 Zn at 2.58 to 2.74 Å, 3 Pt at 2.90 Å and 3 Au at 3.04 Å", "Zn3": "1 Pt at 2.49 Å, 3 Au at 2.65 Å and 7 Zn (1 at 2.73, 3 at 2.97 and 3 at 3.02 Å)", "Zn4": "4 Pt (3 at 2.62 and 1 at 2.64 Å) and 6 Zn (3 at 2.94 and 3 at 2.96 Å)", "Zn5": "3 Au at 2.57 Å, 1 Pt at 2.60 Å and 6 Zn (3 at 2.69 and 3 at 2.97 Å)", "Zn6": "3 Pt at 2.49 Å, 6 Zn (3 at 2.74 and 3 at 2.84 Å) and 1 Au at 2.95 Å", "Zn7": "3 Pt at 2.58 Å, 1 Au at 2.69 Å and 6 Zn (3 at 2.96 and 3 at 3.02 Å)"}, "lowest_mixture_of_other_formulas": [{"formula": "PtZn3", "space_group": "I4/mmm", "share_of_atoms": 0.8, "formation_energy_eV_per_atom": -0.441, "structure_is_from": "the Materials Project"}, {"formula": "AuZn", "space_group": "P2_13", "share_of_atoms": 0.2, "formation_energy_eV_per_atom": -0.232, "structure_is_by_analogy": true}], "energy_above_that_mixture_meV_per_atom": 89}, "structure": {"cell": {"a": 4.277, "c": 10.272}, "sites": [["Pt", "1a", 0, 0, 0], ["Pt", "1b", "1/3", "2/3", 0.344], ["Au", "1c", "2/3", "1/3", 0.6653], ["Zn", "1a", 0, 0, 0.2411], ["Zn", "1a", 0, 0, 0.4923], ["Zn", "1a", 0, 0, 0.7578], ["Zn", "1b", "1/3", "2/3", 0.0866], ["Zn", "1b", "1/3", "2/3", 0.5971], ["Zn", "1c", "2/3", "1/3", 0.3777], ["Zn", "1c", "2/3", "1/3", 0.9276]], "relaxed_in": "r²SCAN", "before_relaxation": {"source": "a calculated one from the Alexandria database", "space_group": "P3m1", "cell": {"a": 4.3, "c": 10.596}, "sites": [["Pt", "1a", 0, 0, 0], ["Pt", "1b", "1/3", "2/3", 0.3416], ["Au", "1c", "2/3", "1/3", 0.666], ["Zn", "1a", 0, 0, 0.2381], ["Zn", "1a", 0, 0, 0.4898], ["Zn", "1a", 0, 0, 0.7608], ["Zn", "1b", "1/3", "2/3", 0.0897], ["Zn", "1b", "1/3", "2/3", 0.5917], ["Zn", "1c", "2/3", "1/3", 0.3815], ["Zn", "1c", "2/3", "1/3", 0.9243]]}}, "notes_on_the_results": {"notes": ["The AuZn in the mixture lies 10 meV per atom below a measured form, which is in space group Pm-3m (COD 1510322).", "No lower state came from starting with parallel or opposed spins."]}, "run_times": {"relaxation_and_ground_state": ["The learned potential PET-MAD, first guess at the structure, which DFT may not use (10 atoms): 18 s on 4 vCPUs (AMD EPYC).", "r²SCAN single point, 8 runs (10 atoms): from 10 s (81 k-points, spin-polarised) to 24 s (576 k-points) on 4 vCPUs (Intel Xeon), summing to 2.0 min.", "r²SCAN single point, 4 runs (20 atoms, 144 k-points, spin-polarised, light settings): 14 to 25 s each on 16 vCPUs (AMD EPYC), summing to 80 s.", "r²SCAN relaxation, 2 runs (10 atoms, 5 steps): 8 s (243 k-points) and 15 s (576 k-points) on 16 vCPUs (AMD EPYC).", "r²SCAN single point with band energies (10 atoms, 324 k-points, bands at 191 k-points): 28 s on 16 vCPUs (AMD EPYC).", "r²SCAN single point with density of states (10 atoms, 144 k-points, 1,152-point k-mesh for the density of states): 12 s on 16 vCPUs (Intel Xeon).", "r²SCAN+SOC single point with density of states (10 atoms, 144 k-points, 1,152-point k-mesh for the density of states): 23 s on 16 vCPUs (AMD EPYC).", "Together these used 54 vCPU-minutes."]}}